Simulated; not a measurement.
{"formula": "FePd4Au3", "space_group": "P4/mmm", "property": "magnetic moments under pressure", "method": {"name": "r²SCAN, from cells of slightly less and more volume with the shape and atoms relaxed, at 0 K", "program": "dft", "known_error": "In our tests of r²SCAN on three strongly magnetic metals, the net moment's fall with pressure was within 12% of the measured one in two of them, but three times too small in YFe₂, and in 29 crystals whose d ln m/d ln V was 1 or more, another meta-GGA found no magnetic order in half, and typically differed by a factor of two in the rest."}, "notes": ["The values leave out spin–orbit coupling.", "The remaining notes are on the crystal's structure and ground state.", "r²SCAN puts the magnetic metals Cr, Fe and Co too low in energy beside many of their compounds, so one that has been made can seem unstable, most of all where that element is among its competing phases.", "r²SCAN can give a metal moments that are too large, or that the real one lacks, and can choose the wrong order."], "caution": "The crystal's structure or ground state is in some doubt; see the notes after the results.", "values": {"log_moment_slope_with_log_volume": 0.17, "hydrostatic_bulk_modulus_GPa": 167}, "structure": {"cell": {"a": 2.888, "c": 14.994}, "sites": [["Fe", "1a", 0, 0, 0], ["Pd", "2h", 0.5, 0.5, 0.1066], ["Pd", "2h", 0.5, 0.5, 0.3701], ["Au", "1b", 0, 0, 0.5], ["Au", "2g", 0, 0, 0.2409]], "relaxed_in": "r²SCAN", "starting_structure": "a calculated one from the Alexandria database"}, "ground_state": {"method": "r²SCAN", "program": "dft", "energy_above_hull_meV_per_atom": 10, "magnetic_order": "ferromagnetic", "kind_of_order_is_decided_in_this_method": false}, "notes_on_the_results": {"notes": ["With 2% less and more volume (steps of 0.02 in ln V), and the shape and atoms relaxed, in the same magnetic order, the pressure changes by +3.53 and −3.14 GPa, which is a bulk modulus of 167 GPa. Each 1% of volume changes a by 0.46% and c by 0.08%.", "The integral of the spin density's size, which is 0.54 μB per atom, changes by −0.33% when squeezed and by +0.35% when stretched, so d ln m/d ln V is 0.17. The net moment changes by −0.010 and +0.012 μB per formula unit.", "The remaining notes are on the crystal's structure and ground state.", "The crystal lies 10 meV per atom above another structure of this formula, one built by analogy with a form of FePd₄Cu₃, in space group P4/mmm too but with its atoms arranged differently.", "The magnetic order is undecided, since the lowest states are too close to rank with confidence."]}, "run_times": {"this_property": ["r²SCAN relaxation in a fixed cell, 7 runs (8 atoms, 676 k-points, spin-polarised): from 21 s to 34 s (both of those: 3 steps) on 16 vCPUs (Intel Xeon), summing to 3.1 min."]}}